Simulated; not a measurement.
{"reaction": "NbHF4 → NbF4 + H", "what": "Loss of H from tetrafluorohydridoniobium as a radical, in the gas", "about": "Each species is calculated as one uncharged molecule in vacuum, in its lowest form found, whatever its form in a real solid, liquid or vapour. Molecules are chosen to fill series, and some have never been made.", "series": ["Loss of X from NbF4X as a radical, in the gas", "Loss of H from NbHZ4 as a radical, in the gas"], "method": {"program": "The DFT code, in Gaussian basis sets, with all electrons and scalar relativity (X2C).", "structures": "Shapes, conformers and spins were searched with the learned potential OrbMol-v2. The lowest few of each spin were then relaxed in PBE0-D3(BJ), which also gave the harmonic vibrations. That used x2c-TZVPPall on C and H, and the energies' basis on other atoms.", "energies": "Single points on those structures, each with a search for lower electronic states, in x2c-TZVPPall (quadruple zeta from K on) with added diffuse functions, and with no counterpoise correction. Open shells are unrestricted, and so is a singlet where that lowers it. Each species has the spin that is lowest in ωB97M-V, which is the main method. ωB97M(2) is a double hybrid. Its second-order term can fail badly for a partly filled d shell, above all in the first row.", "CCSD(T)": "On restricted Hartree–Fock orbitals, in x2c-TZVPPall, plus MP2's change on going to x2c-QZVPPall with added diffuse functions. Hf to Hg instead have cc-pwCVTZ-PP and cc-pwCVQZ-PP, with core potentials. The valence is correlated, with any shells just under it, and the rest is frozen. It isn't extrapolated to a complete basis.", "thermal_terms": "An ideal gas at 1 bar, of rigid rotors with PBE0-D3(BJ)'s unscaled harmonic vibrations. The entropy of modes under about 100 cm⁻¹ is damped by Grimme's formula. Only one conformer counts, so entropies and free energies of floppy molecules are rough. All the methods share these terms, and the spin–orbit shift.", "charges_and_bond_orders": "Intrinsic charges and spin populations come from the DFT code's own form of intrinsic atomic orbitals, and bond orders are Wiberg–Mayer indices in similar orbitals.", "spin_orbit_coupling": "Its shift is that of self-consistent two-component PBE0, in a triple-zeta basis with spin–orbit core potentials on heavy atoms. A light degenerate radical has its first-order lowering instead, and a free F, Cl or Br atom has its hydride's shift plus that lowering (an atom's from the DFT code's built-in PBE atom)."}, "check_against_measurements": "This reaction counts as unchecked, as the check had too few cases like it. On 30 measured transition metals' bond enthalpies (nearly all to F, Cl or methyl, and none of them to Zr or Hf), ωB97M-V is off by a mean of 18 kJ/mol (4.8%), and passes the marks that were set beforehand.", "check_of_the_search": "Of 139 random reactions that were searched again, with 2.5 times the effort and other random starts, 0 of 263 species and 2 of 32 saddles came out over 4 kJ/mol lower. The largest fall in a barrier was 41 kJ/mol (13%). The reaction enthalpies moved by a mean of 0.1 kJ/mol (0.04%). That leaves out 1 whose repeat hadn't ended.", "products_less_reactants": {"enthalpy_at_298_K_kJ_per_mol": {"ωB97M-V": 227.3, "PBE0-D3(BJ)": 221.9, "r²SCAN-D4": 239.2, "ωB97M(2)": 230.7, "CCSD(T)": 234.7}, "agreement": "The 5 values agree on its sign. They span 17 kJ/mol, or 8% of ωB97M-V's.", "its_parts_kJ_per_mol": {"ωB97M-V electronic energy": 243.1, "spin–orbit shift": -0.2, "PBE0-D3(BJ) zero-point energy": -21.8, "heating to 298 K": 6.2}, "PBE0-D3(BJ)_entropy_at_298_K_J_per_mol_K": 117, "ωB97M-V_Gibbs_energy_at_1_bar_kJ_per_mol": {"298 K": 192, "500 K": 168, "700 K": 143}, "D3(BJ)_dispersion's_part_of_PBE0's_value_kJ_per_mol": 1.8}, "the_broken_bond_in_PBE0-D3(BJ)": {"ligand": "H", "distances_Å": {"Nb–H": 1.73}, "bond_order": 0.87, "relaxed_force_constant_N_per_m": 212, "ligand's_intrinsic_charge_e": -0.17, "ligand's_Bader_charge_e": -0.32, "electronic_energy_to_part_the_unrelaxed_fragments_kJ_per_mol": 268, "their_relaxation_afterwards_kJ_per_mol": {"the rest": -31, "the ligand": 0}}, "ceilings_on_the_rate": {"method": "A rough ceiling, as no path was searched: the equilibrium constant, times the rate at which the two products would rejoin if every collision of hard spheres 5 Å across did so, and at most kT/h. A barrier to rejoining, a change of spin or the need to line up makes the real rate lower, perhaps by powers of ten. It's the forward rate alone, in the high-pressure limit, so a small molecule at a reactor's pressure can be far slower, and a surface far faster. The rates aren't checked against measurements, and an error of 10 kJ/mol changes one 8-fold at 300 °C. The methods share their entropies, whose error can be tenfold too, and isn't in the spread.", "200 °C": {"log10_of_the_rate_per_s": {"ωB97M-V": -8.3, "PBE0-D3(BJ)": -7.7, "r²SCAN-D4": -9.6, "ωB97M(2)": -8.7, "CCSD(T)": -9.1}, "spread_across_methods_in_powers_of_ten": 1.9, "in_ωB97M-V": {"set_by": "the products' parting", "ΔH_kJ_per_mol": 230, "log10_of_the_prefactor_of_exp(−ΔH/RT)_per_s": 17.0}}, "300 °C": {"log10_of_the_rate_per_s": {"ωB97M-V": -3.9, "PBE0-D3(BJ)": -3.4, "r²SCAN-D4": -5.0, "ωB97M(2)": -4.2, "CCSD(T)": -4.6}, "spread_across_methods_in_powers_of_ten": 1.6, "in_ωB97M-V": {"set_by": "the products' parting", "ΔH_kJ_per_mol": 230, "log10_of_the_prefactor_of_exp(−ΔH/RT)_per_s": 17.1}}, "400 °C": {"log10_of_the_rate_per_s": {"ωB97M-V": -0.9, "PBE0-D3(BJ)": -0.4, "r²SCAN-D4": -1.8, "ωB97M(2)": -1.1, "CCSD(T)": -1.4}, "spread_across_methods_in_powers_of_ten": 1.3, "in_ωB97M-V": {"set_by": "the products' parting", "ΔH_kJ_per_mol": 231, "log10_of_the_prefactor_of_exp(−ΔH/RT)_per_s": 17.1}}}, "species": [{"species": "NbHF4", "name": "tetrafluorohydridoniobium", "formula": "HF4Nb", "spin": "singlet", "starts_relaxed": {"by the learned potential": 16, "by DFT, until clearly higher": 3}, "in_PBE0-D3(BJ)": {"bonds_to_the_centre": [{"ligand": "H", "count": 1, "distances_Å": {"Nb–H": 1.73}, "bond_order": 0.87, "relaxed_force_constant_N_per_m": 212, "ligand's_intrinsic_charge_e": -0.17}, {"ligand": "F", "count": 2, "distances_Å": {"Nb–F": 1.858}, "bond_order": 0.84, "relaxed_force_constant_N_per_m": 440, "ligand's_intrinsic_charge_e": -0.46}, {"ligand": "F", "count": 2, "distances_Å": {"Nb–F": 1.833}, "bond_order": 0.87, "relaxed_force_constant_N_per_m": 474, "ligand's_intrinsic_charge_e": -0.43}], "angles_degrees": {"F–Nb–F": [95, 124, 161], "F–Nb–H": [80, 118]}, "centre's_charge_e": {"intrinsic": 1.94, "Bader": 2.86}, "dipole_moment_D": 0.2, "highest_filled_level_eV": -9.83, "orbital_gap_eV": 6.83, "zero_point_energy_kJ_per_mol": 43.4, "entropy_at_298_K_J_per_mol_K": 334, "strongest_harmonic_infrared_bands_[cm⁻¹,km/mol]": [[220, 33], [707, 334], [723, 55], [782, 244], [1921, 139]], "atoms_Å": "Nb 0.000 0.000 0.000; H -1.157 -0.905 -0.913; F 1.139 -1.188 -0.863; F 0.729 1.491 -0.779; F -1.560 0.859 0.530; F 0.415 -0.597 1.683"}}, {"species": "NbF4", "name": "niobium tetrafluoride", "formula": "F4Nb", "spin": "doublet", "⟨S²⟩_in_ωB97M-V": 0.751, "starts_relaxed": {"by the learned potential": 16, "by DFT, until clearly higher": 6}, "in_PBE0-D3(BJ)": {"bonds_to_the_centre": [{"ligand": "F", "count": 4, "distances_Å": {"Nb–F": 1.856}, "bond_order": 0.85, "relaxed_force_constant_N_per_m": 442, "ligand's_intrinsic_charge_e": -0.47}], "angles_degrees": {"F–Nb–F": [100, 130]}, "centre's_charge_e": {"intrinsic": 1.89, "Bader": 2.62}, "centre's_intrinsic_spin_population": 0.93, "dipole_moment_D": 0.0, "highest_filled_level_eV": -6.53, "orbital_gap_eV": 3.97, "zero_point_energy_kJ_per_mol": 21.6, "entropy_at_298_K_J_per_mol_K": 336, "strongest_harmonic_infrared_bands_[cm⁻¹,km/mol]": [[164, 59], [657, 118], [711, 485]], "atoms_Å": "Nb 0.000 0.000 0.000; F 0.040 1.350 -1.274; F -0.853 -0.076 1.647; F 1.773 0.017 0.551; F -0.960 -1.292 -0.924"}}, {"species": "H", "name": "hydrogen atom", "formula": "H", "smiles": "[H]", "spin": "doublet", "⟨S²⟩_in_ωB97M-V": 0.75}], "run_times": ["search over shapes, conformers and spins, with the learned potential OrbMol-v2, 2 runs (5 to 6 atoms): 16 to 17 s each on 4 vCPUs (AMD EPYC).", "PBE0-D3(BJ) relaxations and vibrations, in the DFT code, 3 runs (1 to 6 atoms): 4 to 573 s each on 4 vCPUs (AMD EPYC, Intel Xeon).", "single points in four functionals, with PBE0's charges and bond orders, in the DFT code, 3 runs (1 to 6 atoms): 7 to 49 s each on 4 vCPUs (AMD EPYC, Intel Xeon).", "PBE0 single points without and with spin–orbit coupling, in the DFT code, 3 runs (1 to 6 atoms): 3 to 21 s each on 4 vCPUs (AMD EPYC).", "CCSD(T) in a triple-zeta basis, and MP2 in a quadruple-zeta one, in the DFT code, 2 runs (5 to 6 atoms): 26 to 115 s each on 8 vCPUs (AMD EPYC).", "CCSD(T) in a triple-zeta basis, and MP2 in a quadruple-zeta one, in the DFT code (1 atoms): 2 s on 4 vCPUs (AMD EPYC).", "PBE0-D3(BJ) single points of the two unrelaxed fragments, in the DFT code (5 atoms): 13 s on 4 vCPUs (AMD EPYC)."]}